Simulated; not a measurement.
{"formula": "Ba12InC18H4", "space_group": "C2/m", "property": "plasma frequency and Fermi velocity", "method": {"name": "r²SCAN+rVV10", "program": "The DFT code and BoltzTraP2 26.3.1", "known_error": "In our tests on 28 metals, its plasma frequencies missed the measured ones by 13% in the median and were mostly too high, most of all in the magnets Fe and FeSn, at 1.7 and 2.6 times the measured."}, "notes": ["BoltzTraP2 interpolated the bands from 59 irreducible k-points. The sums over the Fermi surface are at 300 K, without spin–orbit coupling. The plasma frequency is Drude's, unscreened. All electrons are taken to have one mean free path λ, which isn't calculated. Correlations that make electrons heavier are left out.", "These are the figures of the magnetic order that is given, and can change much with that order.", "The remaining notes are on the crystal's structure and ground state.", "r²SCAN+rVV10 can give a metal moments that are too large, or that the real one lacks, and can choose the wrong order."], "caution": "Some of these results are doubtful; see the notes after them.", "values": {"plasma_frequency_eV": 0.3, "rms_fermi_velocity_1e5_m_per_s": 0.73, "resistivity_times_mean_free_path_1e-16_ohm_m2": 449, "lowest_plasma_frequency_eV": 0.04, "highest_plasma_frequency_eV": 0.5, "resistivity_times_mean_free_path_along_best_axis_1e-16_ohm_m2": 169, "resistivity_times_mean_free_path_along_worst_axis_1e-16_ohm_m2": null}, "structure": {"cell": {"a": 16.161, "b": 11.381, "c": 16.157, "beta": 90.45}, "sites": [["Ba", "4i", 0.0028, 0, 0.3071], ["Ba", "4i", 0.1893, 0, 0.5009], ["Ba", "4i", 0.3033, 0, 0.0001], ["Ba", "4i", 0.4959, 0, 0.8067], ["Ba", "8j", 0.095, 0.311, 0.5955], ["Ba", "8j", 0.0969, 0.1955, 0.0965], ["Ba", "8j", 0.1501, 0.1954, 0.847], ["Ba", "8j", 0.1558, 0.3047, 0.3468], ["In", "4i", 0.2515, 0, 0.25], ["C", "4g", 0, 0.3646, 0], ["C", "4h", 0, 0.1437, 0.5], ["C", "4i", 0.0153, 0, 0.8665], ["C", "4i", 0.0682, 0, 0.9289], ["C", "4i", 0.1297, 0, 0.9827], ["C", "4i", 0.1759, 0, 0.6795], ["C", "4i", 0.3171, 0, 0.8206], ["C", "4i", 0.3617, 0, 0.5207], ["C", "4i", 0.4247, 0, 0.5728], ["C", "4i", 0.4782, 0, 0.6346], ["C", "8j", 0.0566, 0.1538, 0.4421], ["C", "8j", 0.0579, 0.3566, 0.9435], ["C", "8j", 0.1709, 0.1153, 0.6745], ["C", "8j", 0.1783, 0.3848, 0.1749], ["H", "4e", 0.25, 0.25, 0], ["H", "4f", 0.25, 0.25, 0.5], ["H", "8j", 0.0031, 0.2502, 0.2487]], "relaxed_in": "r²SCAN+rVV10", "starting_structure": "a measured one from the Crystallography Open Database"}, "ground_state": {"method": "r²SCAN+rVV10", "program": "dft", "energy_above_hull_meV_per_atom": 183, "magnetic_order": "antiferromagnetic"}, "notes_on_the_results": {"notes": ["The plasma frequency is 0.50 eV along a, 0.13 along b and 0.04 along c, with a root mean square of 0.30. On their own k-mesh, these sums have 0.14 states per eV and atom at the Fermi level.", "The resistivity times λ is 169 × 10⁻¹⁶ Ω m² along a, 1400 along b and 15000 along c, with a harmonic mean of 449. A product of over 999 isn't given as a value, since it is only rough, and the k-mesh's noise can make it far too low.", "A plasma frequency under 0.2 eV may be mostly the k-mesh's noise.", "In this method it has few carriers, whose number rests on a slight overlap of the bands, so these figures are only rough.", "The remaining notes are on the crystal's structure and ground state.", "Its volume ends 7% larger than in the measured structure from which it began, which is beyond the usual error.", "The crystal's relaxation began in space group Im-3 with 35 atoms in the primitive cell, and didn't keep that symmetry.", "Against the structure on which the magnetic orders were first compared, the lowest one's relaxation shifts atoms by up to 0.14 Å."]}, "run_times": {"this_property": ["r²SCAN+rVV10 single point with band energies, 6 runs (140 atoms, 30 k-points, spin-polarised): from 6.1 min (bands at 9 k-points) to 19 min (bands at 104 k-points) on 16 vCPUs, summing to 75 min.", "BoltzTraP2, band interpolation and Boltzmann transport, 3 runs (140 atoms, 48 bands): from 2 s (9 irreducible k-points) to 3 s (23 irreducible k-points) on 4 vCPUs (AMD EPYC), summing to 7 s.", "r²SCAN+rVV10 single point with band energies, 3 runs (140 atoms, 30 k-points, spin-polarised): from 17 min to 18 min (both of those: bands at 108 k-points) on 16 vCPUs (AMD EPYC), summing to 53 min.", "Together these used 34 vCPU-hours."]}}